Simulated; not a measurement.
{"formula": "AgZn2AlO4", "space_group": "I-42m", "property": "spin–orbit splittings at the band edges", "method": {"name": "r²SCAN with spin–orbit coupling", "program": "dft", "known_error": "In our tests on 11 semiconductors with no atom heavier than tellurium, r²SCAN's split-off energies were typically 5% under the measured ones (in Carrier and Wei, arXiv:cond-mat/0403409), while its gaps are usually too narrow, and its spin splittings have had only one test against measurement (Sakano et al., arXiv:1205.3005)."}, "notes": ["The bands, and so the gap, were made self-consistent with spin–orbit coupling, with no atom moved.", "Coordinates of k are in the reciprocal axes of the conventional cell.", "The remaining notes are on the crystal's structure and ground state.", "r²SCAN puts Cu's and Ag's filled d levels too high, so such a compound's gap is typically 0.8 to 1.5 eV too narrow, and can close."], "structure": {"cell": {"a": 4.816, "c": 8.355}, "sites": [["Ag", "2a", 0, 0, 0], ["Zn", "4d", 0, 0.5, 0.25], ["Al", "2b", 0, 0, 0.5], ["O", "8i", 0.2025, 0.2025, 0.3679]], "relaxed_in": "r²SCAN", "starting_structure": "a calculated one from the Alexandria database"}, "values": {"r²SCAN_gap_without_the_coupling_eV": 0.77, "r²SCAN_gap_with_the_coupling_eV": 0.73, "valence_top_at": "near k = (0.65, 0, 0.02)", "conduction_bottom_at": "Γ", "valence_spin_splitting_meV": 40, "conduction_spin_splitting_meV": 0, "conduction_spin_splitting_coefficient_α_eV_Å": "under 0.05"}, "ground_state": {"method": "r²SCAN", "program": "dft", "energy_above_hull_meV_per_atom": 91, "magnetic_order": "none"}, "notes_on_the_results": {"notes": ["Without the coupling, neither edge is a threefold level that lies clear of the other bands, so no split-off energy is given.", "Spins at the valence edge: the band's two branches lie 40 meV apart. The edge is a valley away from the k-points at which time reversal makes them meet, so it has no linear coefficient. Of such points the band comes nearest to the edge at the zone-boundary point k = (0.5, 0, 0.5), 85 meV lower, near which its branches part by 2αk, with α of 0.07 eV Å across [2 0 3] and next to nothing along it.", "Spins at the conduction edge: the band's two branches lie within 1 meV of each other. Near Γ they have no splitting that is linear in k, or one with a coefficient under 0.05 eV Å."]}, "run_times": {"this_property": ["r²SCAN+SOC single point with band energies (8 atoms, 144 k-points, with a search for the band edges over many further k-points): 11 s on 16 vCPUs (AMD EPYC)."]}}